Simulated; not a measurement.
{"formula": "MgIr2Zn3Ge2", "space_group": "P3m1", "property": "Bader charges", "method": {"name": "r²SCAN, with Bader's analysis of the density", "program": "our DFT code", "known_error": "In our tests on over 100 crystals, our DFT code's and VASP's mean charges of an element differed by 0.01 e in the median, and by about 0.3 e at most, in perchlorates, where our DFT code's match a calculation with all the electrons."}, "notes": ["Sites are numbered by element in the order of the structure's list, and are given only where an element's atoms differ by 0.05 e or more.", "A Bader charge is not an oxidation state: in a salt it's usually smaller, and in an alloy it also counts how the atoms share the space.", "Our own script averages the atoms' charges, and gives any maximum of the density on a bond between two like atoms of a non-metal or metalloid to those atoms.", "Electrons between the atoms, as in an electride, count as an atom's unless the density has a maximum there.", "The values leave out spin–orbit coupling."], "structure": {"cell": {"a": 4.181, "c": 8.345}, "sites": [["Mg", "1a", 0, 0, 0], ["Ir", "1a", 0, 0, 0.3288], ["Ir", "1b", "1/3", "2/3", 0.8232], ["Zn", "1a", 0, 0, 0.6427], ["Zn", "1b", "1/3", "2/3", 0.1547], ["Zn", "1b", "1/3", "2/3", 0.5056], ["Ge", "1c", "2/3", "1/3", 0.3207], ["Ge", "1c", "2/3", "1/3", 0.8189]], "relaxed_in": "r²SCAN", "starting_structure": "a calculated one from the Open Quantum Materials Database"}, "values": {"mean_charges_e": {"Mg": 1.62, "Ir": -1.58, "Zn": 0.36, "Ge": 0.24}, "charges_of_unlike_sites_e": {"Ir1": -1.51, "Ir2": -1.65, "Zn1": 0.43, "Zn2": 0.18, "Zn3": 0.46, "Ge1": 0.33, "Ge2": 0.14}, "mean_basin_volumes_Å3": {"Mg": 5.6, "Ir": 23.3, "Zn": 13.8, "Ge": 16.4}}, "ground_state": {"method": "r²SCAN", "program": "our DFT code", "energy_above_hull_meV_per_atom": 0, "magnetic_order": "none"}, "run_times": {"this_property": ["Our DFT code, r²SCAN single point with Bader charges (8 atoms, 882 k-points): 47 s on 4 vCPUs (AMD EPYC)."]}}